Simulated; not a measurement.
{"material": "amorphous Ta₆₈Hf₁₈Y₁₄ oxide", "family": "amorphous high-κ oxides", "design": {"base": "Ta", "second": "Hf", "second_percent": 18, "third": "Y", "third_percent": 14, "fourth": null, "fourth_percent": 0, "nitrogen": 0}, "nominal_atomic_percent": {"Hf": 5.5, "O": 69.42, "Ta": 20.8, "Y": 4.28}, "method": "The learned potential PET-MAD-S 1.6 cooled 6 melts of about 100 atoms (starting temperature 4200 to 4500 K) at 93 to 99 K/ps, with its pressure corrected to DFT's, to 45% of their starting temperature, and then to 300 K in a few ps. r²SCAN+rVV10 then relaxed each glass's atoms and volume at 0 K. Springs kept the hot anions from pairing. So fast a quench leaves more disorder than a real glass has, and the composition may really crystallise or unmix. VASP then calculated the cells in r²SCAN+rVV10 at one k-point, without spin. A learned potential proposes how the ions follow a strain or a field, and directions in which it slides are pinned. That can leave one cell's modulus a fifth too high. The moduli are Voigt's averages, an upper bound. Neighbours are counted within 1.32 times the cation's usual distance to its three nearest anions, and their means are over the cations. The mean bond length averages each kind of bond's median. The formation energy is from the elements' crystals and molecules, with no correction. The electrons' responses are plain r²SCAN's. The spectrum is of independent electrons on a finer mesh, with the empty bands raised by HSE06's shift. Tauc's line is fitted where α is 30,000 to 200,000 per cm, and no gap is given where it ends well below the cells' lowest transitions. The index is at 633 nm, from ε∞ in a finite field, with that spectrum's dispersion.", "check_against_measurements": {"summary": "Against measurements on dense films and bulk glasses of oxides and oxynitrides, this method's mean error, and its root-mean-square error in a change, were: density 1% low and 5% (45 cases); Young's modulus 18% low and 21% (29 cases); index 1% high and 3% (34 cases); dielectric constant κ 3% low and 37% (76 cases); Tauc gap 13% low and 23% (31 cases, and 1 with no value). Over amorphous materials of all sorts, they were 1% high and 2% for 50 bond lengths, and 1% high and 13% for 53 coordination numbers. No formation energy or thermal conductivity was compared.", "properties": {"density": {"bar": "met", "least_change_taken_as_resolved": "12%"}, "Young's modulus": {"bar": "missed, with an error in a change of 21% (23% among films), against a bar of 11% and 64% for predicting no change", "least_change_taken_as_resolved": "26%"}, "refractive index": {"bar": "missed, with an error in a change of 4.1% among films, against a bar of 3.5% and 19% for predicting no change", "least_change_taken_as_resolved": "7%"}, "dielectric constant κ": {"bar": "missed, with an error in a change of 37% (45% among films), against a bar of 15% and 90% for predicting no change", "least_change_taken_as_resolved": "57%"}, "Tauc gap": {"bar": "missed, with an error in a change of 23%, against a bar of 9% and 39% for predicting no change", "least_change_taken_as_resolved": "26%"}, "mean bond length": {"bar": "missed, with an error in a change of 2.7% among films, against a bar of 2% and 22% for predicting no change", "least_change_taken_as_resolved": "4%"}, "mean coordination number": {"bar": "missed, with an error in a change of 13% (15% among films), against a bar of 10% and 69% for predicting no change", "least_change_taken_as_resolved": "17%"}}}, "density_g_per_cm3": {"mean": 7.659, "standard_error": 0.127, "cells": 6}, "youngs_modulus_gpa": {"mean": 104.122, "standard_error": 4.713, "cells": 6}, "refractive_index": {"mean": 2.077, "standard_error": 0.026, "cells": 4}, "static_dielectric_constant": {"mean": 17.69, "standard_error": 1.431, "cells": 4}, "tauc_gap_ev": {"mean": 4.683, "standard_error": 0.062, "cells": 4}, "mean_coordination": {"mean": 5.913, "standard_error": 0.09, "cells": 6}, "mean_bond_length_angstrom": {"mean": 2.048, "standard_error": 0.007, "cells": 6}, "formation_energy_ev_per_atom": {"mean": -3.25, "standard_error": 0.009, "cells": 6}, "neighbours": {"Hf": {"O": {"number": 6.091, "median_distance_angstrom": 2.095}}, "O": {"Hf": {"number": 0.484, "median_distance_angstrom": 2.095}, "Ta": {"number": 1.701, "median_distance_angstrom": 1.97}, "Y": {"number": 0.422, "median_distance_angstrom": 2.313}}, "Ta": {"O": {"number": 5.694, "median_distance_angstrom": 1.97}}, "Y": {"O": {"number": 6.731, "median_distance_angstrom": 2.313}}}, "spectrum": {"note": "Near and below the gap it includes the defect states that so fast a quench leaves.", "photon_energy_ev": [3.7, 4.2, 4.7, 5.2, 5.7, 6.2, 6.7, 7.2, 7.7], "epsilon_2": [0.0, 0.0, 0.043, 0.475, 1.68, 3.503, 4.779, 5.128, 5.079]}, "notes_on_the_results": {"remarks": ["HSE06's highest filled and lowest empty levels at Γ, which may be a defect's, lie 4.60, 4.45, 4.64, 4.83 eV apart in the cells. It puts the six levels on each side of the gap 1.06 eV further apart, on average, than r²SCAN does.", "Tauc's line is fitted to the cells' mean r²SCAN spectrum of independent electrons, raised by that much, where α is 30,000 to 200,000 cm⁻¹. α first reaches 10,000 cm⁻¹ at 4.85 eV and 100,000 cm⁻¹ at 5.50 eV.", "The cells' own indices are 2.126, 2.115, 2.018, 2.050, and those cells' mean density is 7.644 g/cm³."]}, "run_times": ["melt and quench on the learned potential PET-MAD-S 1.6, 6 runs (98 to 102 atoms): 3,745 to 5,703 s each on 4 vCPUs (Intel Xeon).", "r²SCAN+rVV10 relaxation in VASP, 6 runs (98 to 102 atoms): 320 to 2,792 s each on 16 vCPUs (AMD EPYC, Intel Xeon).", "r²SCAN response to a field in VASP, 4 runs (98 to 102 atoms): 1,035 to 2,921 s each on 16 vCPUs (AMD EPYC, Intel Xeon).", "r²SCAN+rVV10 force constants in VASP, 4 runs (98 to 102 atoms): 418 to 856 s each on 16 vCPUs (AMD EPYC).", "r²SCAN+rVV10 elastic constants in VASP, 6 runs (98 to 102 atoms): 650 to 1,613 s each on 16 vCPUs (AMD EPYC, Intel Xeon).", "HSE06 levels in VASP, 4 runs (98 to 102 atoms): 186 to 432 s each on 16 vCPUs (AMD EPYC, Intel Xeon).", "r²SCAN optical spectrum in VASP, 4 runs (98 to 102 atoms): 627 to 836 s each on 16 vCPUs (AMD EPYC, Intel Xeon).", "r²SCAN response to a field in VASP (again, by damped steps, as the Born charges had missed their sum rule) (102 atoms): 5,066 s on 16 vCPUs (AMD EPYC)."]}